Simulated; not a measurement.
{"defect": "La in place of Zr", "place": "10.8 Å from the electrode's outer plane at interface 1, in the monoclinic ZrO₂", "stack": "monoclinic ZrO₂(010) between TiN(001) electrodes with 5.5 more O per nm²", "series": ["La in place of the oxide's cation, in a stack of monoclinic ZrO₂(010) between TiN(001) electrodes with 5.5 more O per nm², by its depth", "Impurities in place of the oxide's cation in the middle of the oxide, in a stack of monoclinic ZrO₂(010) between TiN(001) electrodes with 5.5 more O per nm², by the element", "La in place of the oxide's cation in the middle of the oxide, for monoclinic ZrO₂ between electrodes, by the electrode"], "model": "The clean cell has 300 atoms and an area of 108 Å², with sides of 10.7 and 10.8 Å. It repeats the electrode and the oxide with no vacuum, so it's a shorted capacitor with two interfaces, whose outer planes of metal are 22.0 Å apart. The electrode is 5 atomic planes of rock-salt TiN(001). It's strained by +3.3% and −2.3% in the plane, to fit the oxide, which has r²SCAN's lattice. The oxide has 6 O atoms beyond its formula for each interface. From interface 1 to 2, its planes of 8 cations have 14, 16, 16, 16, 16, 16, 16 and 14 O atoms before, between and after them. The learned potential PET-MAD annealed its faces from 2200 K, with springs that kept the electrode whole and the layers from mixing. r²SCAN took the lowest of 3 such stacks, tried 14 local disturbances on it (none of the last round lowered it by over 0.06 eV), and relaxed its atoms and period. It is one model, and a real interface has many structures.", "method": "Plane-wave PAW DFT, with waves that fade out about a cutoff of 510 eV and end at 561, a shifted 2×2×1 k-mesh and 0.2 eV of Gaussian smearing, extrapolated to none. The meta-GGA r²SCAN and the screened hybrid HSE06 each relaxed all the atoms, and the meta-GGA LAK is a single point on r²SCAN's structures. Each functional's last run had a search for lower electronic states, and a free spin unless a note says otherwise. A hybrid gives the oxide the widest gap of these, and is the least suited to the metal. The learned potential PET-MAD relaxed 14 starts at this site. r²SCAN relaxed 2 of the resulting forms, and then the lowest with its ions moved as for a higher and a lower charge. HSE06 began from r²SCAN's lowest, from any near rival of another charge, and with those moves if a level lay near the Fermi level. Before r²SCAN's lowest form was chosen, another learned potential relaxed 64 distortions of the best so far, which gave no new form to try. The lattice is the clean stack's. Every formation energy includes r²SCAN's step to a 4×4×1 mesh, which is −0.04 eV. The oxide's band edges are its bulk's in the same functional, lined up by the potential at its inner atoms. The cell is neutral, so any charge on the defect comes from the electrodes, whose Fermi level sets it. Every value is for this cell's 9.2 × 10¹³ defects per cm², with no correction to a lone defect. Inside the oxide that density favours smaller charges, lowers a positive defect's levels and raises a negative one's. No value has vibrations or temperature.", "known_errors": "Against 10 measured barriers for electrons, in stacks with stoichiometric interfaces, HSE06 was 1.34 eV off on average (42% of their size), mostly too low. That failed our check, as it did no better between like cases than predicting no change. Against 8 measured barriers for electrons, in stacks with oxidised interfaces, HSE06 was 0.80 eV off on average (25% of their size), mostly too low. That failed our check, as it did no better between like cases than predicting no change. A defect's shift of the barrier had the measured sign in 9 of 9 cases in HSE06, as a median over sites, though 7 of those medians were under 0.1 eV. No formation energy or size of a shift was checked. Where this model's barriers differ from a real gate's, a defect inside the oxide can take another charge there, and its energy differs by about its charge times that. In r²SCAN, doubling the cell's area (at one k-point) lowered the formation energies of charged defects inside the oxide by 0.07 to 0.21 eV in HfO₂ (four cases, averaging 3.5% of their mean size) and by 0.4 to 0.5 eV in SiO₂ (three, 23%). It moved two in amorphous Al₂O₃ by −0.1 and +0.7 eV, the second of which had rebuilt the small cell's glass, and two at an interface by up to 0.06 eV. A harder search, from other random starts, agreed within 0.02 eV in 22 of 23 sampled cases, and lowered one O vacancy in a glass by 1.4 eV (23%). Both used only PET-MAD. Further starts from another learned potential lowered 5 of 50 cases by over 0.1 eV, by a median of 0.4 eV (19%) and up to 4.8, and the method says whether this case had those. No search annealed, so a lower form can still be missed, above all in a glass.", "conventions": "A formation energy exchanges atoms with double hcp La and hcp Zr. A solid element has its r²SCAN structure and no spin, and a hybrid's energy for a metal is a doubtful zero. Edges and peaks count from the Fermi level, and the near atoms' places from the defect, with z rising through the oxide from interface 1 to 2. The barrier runs from the Fermi level to the oxide's conduction edge, and HSE06's is for its own relaxed stack. The bands' shift fades towards a far electrode because the two are shorted. A peak is one in the density of Kohn–Sham states on the oxide's atoms near the defect, between −5 and +2.8 eV, and isn't a charge transition level. An orbital of both spins that lay wholly on those atoms would count as two states. The defect's charge state counts from the clean site, and is inferred from the count of electrons, the spin and the electrode's gain of Bader electrons, where those agree. Other charge states are given if they were found within 0.7 eV in r²SCAN, or 0.35 in HSE06. The electrode's gain is a tenth to four fifths of the charge, since the oxide's polarisation offsets part of it, and its outer layer can take part.", "the_site_in_the_clean_stack_in_r²SCAN": [{"atom": "Zr202", "bonds_angstrom": ["O 2.04", "O 2.07", "O 2.15", "O 2.16", "O 2.17", "O 2.26", "O 2.26"], "bader_charge": 2.69}], "formation_energy_eV": {"HSE06": 1.36, "LAK": 1.85, "r²SCAN": 1.58}, "inferred_charge_state": {"HSE06": "−1", "LAK": "−1", "r²SCAN": "−1"}, "electron_barrier_of_the_clean_interface_eV": {"HSE06": 1.65, "LAK": 1.42, "r²SCAN": 1.39}, "agreement_of_the_functionals": {"formation_energy": "the same sign in all, with a spread of 0.49 eV, or 31% of its mean size"}, "relaxed_structure": {"HSE06": {"bonds_angstrom": {"La301": {"O210": 2.25, "O186": 2.26, "O214": 2.33, "O198": 2.39, "O192": 2.41, "O196": 2.44, "O218": 2.45}}, "largest_move_of_a_host_atom_angstrom": {"within 5 Å": 0.25, "beyond": 0.07}, "near_atoms_angstrom": {"La301": [0.0, 0.0, 0.0], "O210": [-0.21, -1.9, 1.2], "O186": [0.97, -1.09, -1.72], "O214": [1.34, 1.07, 1.58], "O198": [-1.92, -1.16, -0.82], "O192": [-1.38, 1.49, -1.3], "O196": [1.5, 1.51, -1.2], "O218": [-1.52, 1.04, 1.61], "Zr206": [-1.87, -2.82, 0.38], "Zr182": [2.63, 0.01, -2.27], "Zr228": [0.0, 2.37, 2.57], "O222": [2.52, -1.67, 1.82], "Zr181": [-2.74, 0.02, -2.23], "Zr180": [0.01, 2.3, -2.69], "Zr207": [-2.69, 2.32, 0.37], "Zr208": [2.68, 2.35, 0.38], "O211": [-0.94, 3.4, 1.06]}}, "r²SCAN": {"bonds_angstrom": {"La301": {"O210": 2.25, "O186": 2.26, "O214": 2.33, "O198": 2.4, "O192": 2.42, "O218": 2.44, "O196": 2.45}}, "largest_move_of_a_host_atom_angstrom": {"within 5 Å": 0.25, "beyond": 0.09}}}, "electrons": {"HSE06": {"oxide_edges_nearest_the_defect_in_the_clean_stack_eV": {"valence": -3.52, "conduction": 1.69}, "those_edges_as_the_layer_of_defects_shifts_them_eV": {"valence": -3.2, "conduction": 2.0}, "peaks_that_it_adds_in_that_gap": "none found", "bader_electrons_gained_by_the_electrode": -0.36, "bader_charges": {"La301": 2.18, "O210": -1.33, "O186": -1.32, "O214": -1.38, "O198": -1.33, "O192": -1.39, "O196": -1.38}, "their_changes_from_the_clean_stack": {"O210": 0.01, "O186": 0.02, "O214": 0.01, "O198": 0.01, "O192": 0.0, "O196": 0.01}, "spin_on_the_near_atoms_muB": 0.0, "shift_of_the_oxide's_bands_eV_by_distance_from_that_interface": {"4 Å": 0.15, "7 Å": 0.28, "11 Å": 0.31, "15 Å": 0.21, "18 Å": 0.1}}, "LAK": {"oxide_edges_nearest_the_defect_in_the_clean_stack_eV": {"valence": -2.8, "conduction": 1.48}, "those_edges_as_the_layer_of_defects_shifts_them_eV": {"valence": -2.49, "conduction": 1.79}, "peaks_that_it_adds_in_that_gap": "none found", "bader_electrons_gained_by_the_electrode": -0.33, "bader_charges": {"La301": 2.17, "O210": -1.32, "O186": -1.31, "O214": -1.37, "O198": -1.32, "O192": -1.38, "O218": -1.37}, "their_changes_from_the_clean_stack": {"O210": 0.01, "O186": 0.02, "O214": 0.01, "O198": 0.01, "O192": 0.01, "O218": 0.02}, "spin_on_the_near_atoms_muB": 0.0, "shift_of_the_oxide's_bands_eV_by_distance_from_that_interface": {"4 Å": 0.16, "7 Å": 0.28, "11 Å": 0.3, "15 Å": 0.22, "18 Å": 0.11}}, "r²SCAN": {"oxide_edges_nearest_the_defect_in_the_clean_stack_eV": {"valence": -2.7, "conduction": 1.45}, "those_edges_as_the_layer_of_defects_shifts_them_eV": {"valence": -2.39, "conduction": 1.76}, "peaks_that_it_adds_in_that_gap": "none found", "bader_electrons_gained_by_the_electrode": -0.32, "bader_charges": {"La301": 2.14, "O210": -1.31, "O186": -1.29, "O214": -1.36, "O198": -1.3, "O192": -1.36, "O218": -1.35}, "their_changes_from_the_clean_stack": {"O210": 0.01, "O186": 0.02, "O214": 0.01, "O198": 0.01, "O192": 0.01, "O218": 0.02}, "spin_on_the_near_atoms_muB": 0.0, "shift_of_the_oxide's_bands_eV_by_distance_from_that_interface": {"4 Å": 0.15, "7 Å": 0.28, "11 Å": 0.3, "15 Å": 0.22, "18 Å": 0.11}}}, "run_times": ["search of the defect's forms with the learned potential PET-MAD (300 atoms): 154 s on 16 vCPUs (Intel Xeon).", "relaxation with r²SCAN (300 atoms): 106 s on 16 vCPUs (AMD EPYC).", "single point with r²SCAN, 3 runs (300 atoms): 220 to 2,021 s each on 32 vCPUs (AMD EPYC, AMD EPYC 9755).", "relaxation with r²SCAN, 4 runs (300 atoms): 340 to 1,230 s each on 32 vCPUs (AMD EPYC, AMD EPYC 9755, Intel Xeon).", "relaxations with a learned potential, and not DFT (300 atoms): 14 s on one shared H100.", "single point with r²SCAN (300 atoms): 18 s on one H100.", "single point with HSE06 (300 atoms): 459 s on one H200.", "relaxation with HSE06 (300 atoms): 44 s on one H200.", "single point with HSE06, 2 runs (300 atoms): 235 to 266 s each on one H100.", "relaxation with HSE06 (300 atoms): 59 s on one H100.", "single point with LAK (300 atoms): 577 s on 32 vCPUs (AMD EPYC).", "single point with LAK (300 atoms): 52 s on one H100."]}